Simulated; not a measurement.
{"formula": "Pd15Sn4Bi", "space_group": "P4/mmm", "property": "relaxed structure and formation energy", "method": {"name": "r²SCAN", "program": "our DFT code", "known_error": "On alloys and other crystals with few anions or none in our tests, it missed measured formation enthalpies by 0.05 eV per atom and volumes by 1.5% on average. Its competing phases and elements may have used any of our builds. Put on one zero, their energies agreed within 0.13 meV per atom in nine of ten, but about one magnetic run in fifty ended in another state."}, "notes": ["A learned potential took the relaxation's first steps, and DFT finished it. No distortion of lower symmetry was looked for, except any that an order of spins or orbitals brings, so the crystal may be unstable against one.", "The values with spin–orbit coupling rest on a further run, with no atom moved. All the others leave it out. In our tests on six compounds, our DFT code and VASP differed by 0.01 eV per atom on average in the coupling's effect on the formation energy.", "The hull is built from a list of measured and predicted phases of these elements, in the same method. Most of those were relaxed by a learned potential and then loosely by DFT, which in a few left the potential's cell as it was.", "In our tests the cohesive energies of 22 transition metals missed by 0.4 eV per atom on average, and a compound carries its elements' errors in proportion.", "Without spin–orbit coupling, which lowers free atoms of Tl, Pb, Bi and Po, the cohesive energy is too high.", "The states at the Fermi level are averaged over about 0.1 eV.", "A label such as Pd1 counts that element's sites, in the structure's order.", "The formation energy is relative to fcc Pd (ferromagnetic in r²SCAN, unlike the real metal; the moments lower that metal by about 10 meV per Pd atom), grey Sn and rhombohedral Bi.", "Our list of phases has no other structure of this formula, so none was compared.", "r²SCAN puts grey tin, the reference for Sn, about 0.1 eV per atom too far below white tin, the metal (against the real difference in Mehl et al., arXiv:2010.07168). So a metal's formation energy can be about 0.1 eV too high for each Sn atom, as our fit to measured intermetallics also finds, with a wide scatter. That changes its energy above the hull only where elemental Sn is a competing phase."], "values": {"formation_energy_eV_per_atom": -0.448, "energy_above_hull_meV_per_atom": 0, "cohesive_energy_eV_per_atom": 4.29, "band_gap_eV": 0.0, "states_at_fermi_level_per_eV_per_atom": 0.18, "unenhanced_sommerfeld_coefficient_mJ_per_K2_per_mol_of_atoms": 0.42, "density_g_per_cm3": 11.64, "volume_Å3_per_atom": 16.26, "magnetic_order": "none", "formation_energy_with_spin_orbit_eV_per_atom": -0.432, "band_gap_with_spin_orbit_eV": 0.0, "states_at_fermi_level_with_spin_orbit_per_eV_per_atom": 0.19, "dimensions_of_bonding": 3, "is_polar": false, "nearest_neighbours_Å": {"Pd–Sn": 2.8, "Pd–Pd": 2.81, "Pd–Bi": 2.84}, "neighbours": {"Pd1": "4 Bi at 2.84 Å and 8 Pd at 2.91 Å [cuboctahedron]", "Pd2, Pd3, Pd4 and Pd6": "4 Sn at 2.80 to 2.84 Å and 8 Pd at 2.81 to 2.84 Å [cuboctahedron]", "Pd5": "8 Pd (2 at 2.81, 4 at 2.84 and 2 at 2.91 Å), 2 Sn at 2.84 Å and 2 Bi at 2.91 Å [cuboctahedron]", "Sn1 and Sn2": "12 Pd at 2.80 to 2.84 Å [cuboctahedron]", "Bi": "12 Pd (4 at 2.84 and 8 at 2.91 Å) [cuboctahedron]"}, "shortest_distances_of_other_pairs_Å": {"Sn–Sn": 3.96}, "lowest_mixture_of_other_formulas": [{"formula": "Pd3Sn", "space_group": "Pm-3m", "share_of_atoms": 0.8, "formation_energy_eV_per_atom": -0.5, "structure_is_from": "the Materials Project"}, {"formula": "Pd3Bi", "space_group": "Pmma", "share_of_atoms": 0.2, "formation_energy_eV_per_atom": -0.239, "structure_is_from": "the Materials Project"}], "energy_above_that_mixture_meV_per_atom": 0}, "structure": {"cell": {"a": 4.022, "c": 20.097}, "sites": [["Pd", "1a", 0, 0, 0], ["Pd", "2e", 0, 0.5, 0.5], ["Pd", "2g", 0, 0, 0.2022], ["Pd", "2g", 0, 0, 0.4007], ["Pd", "4i", 0, 0.5, 0.1046], ["Pd", "4i", 0, 0.5, 0.3018], ["Sn", "2h", 0.5, 0.5, 0.2046], ["Sn", "2h", 0.5, 0.5, 0.4016], ["Bi", "1c", 0.5, 0.5, 0]], "relaxed_in": "r²SCAN", "before_relaxation": {"source": "a calculated one from the Alexandria database", "space_group": "P4/mmm", "cell": {"a": 4.059, "c": 20.307}, "sites": [["Pd", "1a", 0, 0, 0], ["Pd", "2e", 0, 0.5, 0.5], ["Pd", "2g", 0, 0, 0.2023], ["Pd", "2g", 0, 0, 0.4007], ["Pd", "4i", 0, 0.5, 0.1047], ["Pd", "4i", 0, 0.5, 0.3018], ["Sn", "2h", 0.5, 0.5, 0.2042], ["Sn", "2h", 0.5, 0.5, 0.4013], ["Bi", "1c", 0.5, 0.5, 0]]}}, "notes_on_the_results": {"notes": ["The relaxed crystal is itself among the listed phases, one from Alexandria.", "No lower state came from starting with parallel spins."]}, "run_times": {"relaxation_and_ground_state": ["The learned potential PET-MAD, first guess at the structure, which DFT may not use (20 atoms): 13 s on 4 vCPUs (AMD EPYC).", "Our DFT code, r²SCAN single point, 4 runs (20 atoms): from 18 s (98 k-points, light settings) to 34 s (98 k-points, spin-polarised, light settings) on 4 vCPUs (Intel Xeon), summing to 1.9 min.", "Our DFT code, r²SCAN single point (20 atoms, 676 k-points): 29 s on 16 vCPUs (Intel Xeon).", "Our DFT code, r²SCAN relaxation (20 atoms, 128 k-points, 5 steps): 25 s on 16 vCPUs (Intel Xeon).", "Our DFT code, r²SCAN single point with band energies (20 atoms, 144 k-points, bands at 96 k-points): 31 s on 16 vCPUs (Intel Xeon).", "Our DFT code, r²SCAN single point with density of states (20 atoms, 50 k-points, 400-point k-mesh for the density of states): 25 s on 16 vCPUs (Intel Xeon).", "Our DFT code, r²SCAN+SOC single point with density of states (20 atoms, 50 k-points, 400-point k-mesh for the density of states): 70 s on 16 vCPUs (Intel Xeon).", "Together these used 56 vCPU-minutes."]}}